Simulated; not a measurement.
{"formula": "FeVO4·H2O", "space_group": "P-1", "property": "effective masses", "method": {"name": "r²SCAN+U without spin–orbit coupling or phonons, as the bare bands' conductivity masses, averaged over each edge's carriers at 300 K", "program": "The DFT code and BoltzTraP2 26.3.1"}, "notes": ["A carrier's mass is the harmonic mean over directions.", "The distance to the next band is the least at one k-point, among the states within 0.1 eV of the edge.", "The moments are held in their order, which a real crystal may have lost at 300 K. Another order, even of nearly the same energy, can halve or double a heavy mass.", "Values are capped at 50 mₑ. A heavier mass is only rough, and the interpolation's noise can make it far too light.", "These masses can depend strongly on the U, and with the same U two codes differed by a quarter in one of our tests. Real carriers in such a crystal may hop as small polarons, which are left out.", "The remaining notes are on the crystal's structure and ground state.", "In our tests on oxides, the gap in r²SCAN with a U missed measured ones by 0.5 eV on average, and was about as often too wide as too narrow.", "r²SCAN+U can choose the wrong magnetic order, or give one to a crystal that really has none."], "caution": "Some of these results are doubtful; see the notes after them.", "structure": {"cell": {"a": 5.478, "b": 5.654, "c": 6.654, "alpha": 100.65, "beta": 95.08, "gamma": 107.22}, "sites": [["Fe", "2i", 0.1354, 0.2206, 0.2006], ["V", "2i", 0.2407, 0.3772, 0.7454], ["O", "2i", 0.1192, 0.2631, 0.4956], ["O", "2i", 0.1237, 0.1365, 0.8811], ["O", "2i", 0.1456, 0.6334, 0.8353], ["O", "2i", 0.4095, 0.0344, 0.237], ["O", "2i", 0.4276, 0.5294, 0.2221], ["H", "2i", 0.3709, 0.8507, 0.2063], ["H", "2i", 0.4206, 0.8892, 0.8003]], "relaxed_in": "r²SCAN+U (U = 2.5 eV on Fe and 1 eV on V)", "starting_structure": "a measured one from the Crystallography Open Database"}, "values": {"electron_mass_mₑ": 17, "electron_masses_by_direction_mₑ": {"at 12° from [011]": 11, "at 3° from [01−1]": 15, "at 3° from the normal to the bc plane": "over 50"}, "electron_density_of_states_mass_mₑ": 14, "effective_density_of_conduction_states_at_300_K_per_cm3": 1.3e+21, "distance_to_the_next_conduction_band_of_its_spin_eV": 0.01, "hole_mass_mₑ": 6.1, "hole_masses_by_direction_mₑ": {"at 8° from c": 2.8, "at 3° from b": 9.1, "at 2° from the normal to the bc plane": 47}, "hole_density_of_states_mass_mₑ": 5.7, "effective_density_of_valence_states_at_300_K_per_cm3": 3.5e+20, "distance_to_the_next_valence_band_of_its_spin_eV": 0.03}, "ground_state": {"method": "r²SCAN+U", "program": "dft", "energy_above_hull_meV_per_atom": 0, "magnetic_order": "antiferromagnetic"}, "notes_on_the_results": {"notes": ["Electrons: 11.1 mₑ at 12° from [011], 14.8 at 3° from [01−1] and 73 at 3° from the normal to the bc plane, with a harmonic mean of 17.5. Their density-of-states mass, with all bands and valleys, is 14.1 mₑ. At the edge's own wavevector, the next band of its spin lies 0.12 eV higher. Among the states within 0.1 eV of the edge, that vertical distance falls to about 0.01 eV.", "The magnetic cell is twice as large as the crystal's primitive cell. That folds the bands, so the next band can be the same one, brought from another wavevector."], "on_the_method": {"known_error": "We have no test on magnets or on bands as narrow as its electrons' and holes', whose masses depend strongly on the functional and the U, and whose real carriers often hop as small polarons."}}, "run_times": {"this_property": ["r²SCAN+U single point with band energies, 6 runs (36 atoms, 108 k-points, spin-polarised): from 25 s (bands at 1 k-point) to 1.8 min (bands at 320 k-points) on 16 vCPUs (AMD EPYC), summing to 6.3 min.", "BoltzTraP2, band interpolation and Boltzmann transport (36 atoms, 24 bands, 394 irreducible k-points): 9 s on 4 vCPUs (Intel Xeon).", "Together these used 1.7 vCPU-hours."]}}